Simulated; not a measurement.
{"material": "TiCu₂Al on 4H-SiC(000-1)", "family": "contacts to silicon carbide", "design": {"semiconductor": "4H-SiC", "face": "(000-1)", "contact": "TiCu2Al"}, "name": "TiCu₂Al on 4H-SiC(000-1)", "semiconductor": "4H-SiC", "semiconductor_face": "(000-1)", "contact": "TiCu2Al", "contact_structure": "relaxed from COD 1541231", "contact_space_group": "Fm-3m", "spin": "none, so any magnetic order is left out", "terminating_element": null, "segregated_element": null, "method": "Periodic cells of alternating semiconductor and contact, each with two interfaces and its own orientation of the contact, which takes the strain. The learned potential PET-MAD chose each cell's endings and arrangement. Our DFT code then relaxed all but the semiconductor's middle in r²SCAN (PAW, 480 eV). A barrier joins r²SCAN's Fermi level to the bulk's HSE06 band edges through the electrostatic potential in that middle, with spin–orbit coupling in the valence edge. It is the named face's, and the interface energy is the mean of that face's and the opposite one's. The interface energy is against the bulk semiconductor and the strained contact, whose strain energy is the learned potential's, at the chemical potentials given, which are in the middle of any range that is left free, and against the pure element for any added atoms. That with no reservoir has each cell at the potentials that favour it least, of those that the two crystals allow. A relaxation has settled once its forces are under 0.12 eV/Å and the next step promises under 0.03 eV, or once they are under 0.35 eV/Å and two steps have gained under 0.03 eV.", "check_against_measurements": {"summary": "This method failed its comparison with measurements on such contacts. Against 8 published barriers of cleanly laid or reacted contacts on bare 6H-SiC, it was 0.39 eV off (root mean square), and 0.18 eV too high on average. Seven more, on oxygen-covered 3C-SiC, were 0.71 eV too low. Over all 15, the difference between two contacts was 0.51 eV off, which is worse than the 0.41 eV of predicting none, and had the right sign in only 12 of 23 pairs that differ by 0.2 eV or more. Most compounds, and interface energies, are unchecked. The calculated gaps are 0.11 to 0.14 eV under the measured ones in Hara's thesis (Kyoto University). So these values are this method's, and aren't known to be a real contact's.", "properties": {}}, "notes": ["with one cell, the barrier is that of the arrangement found, and another search could give a different one", "on this polar face the barrier is rough, as the potential's slope in the semiconductor's middle is followed in a straight line to the face", "every interface is clean and at 0 K; the search lets the outer 3 to 4 Å of each crystal mix, which for a reactive metal can take up most or all of the contact, as that may be only 11 Å thick", "the search is short and can miss the lowest arrangement, and the barriers have no image lowering or band bending", "the k-mesh is shifted to leave out the zone's centre, so states at a band's very edge aren't sampled; a negative barrier means that the Fermi level lies in the band, and its size is rough", "VASP supplied the band edges' small steps from the k-mesh to the true extrema, and the spin–orbit shift", "the search could add or remove outer atoms, so the element that meets the contact needn't be the one that usually ends this face"], "electron_barrier_eV": 1.51, "hole_barrier_eV": 1.62, "hse06_band_gap_eV": 3.14, "interface_energy_J_per_m2": 1.8, "interface_energy_with_no_reservoir_J_per_m2": 2.48, "values_are": "means over the cells", "cells_without_a_result": 0, "barrier_standard_error_eV": 0.27, "barrier_standard_error_is": "from the 0.27 eV by which such a contact's cells usually scatter", "chemical_potentials_against_the_elements_eV": {"Si": -0.36, "C": -0.36, "Ti": -0.46, "Cu": -0.23, "Al": -0.46}, "cells": [{"contact_face": "(111)", "contact_strains_percent": [-3.8, -3.8], "area_angstrom2": 57.4, "formula": "C63Al12Cu28Si69Ti16", "electron_barrier_eV": 1.51, "hole_barrier_eV": 1.62, "interface_energy_J_per_m2": 1.8, "rough_electron_barrier_at_the_opposite_face_eV": 1.3, "k_mesh": [4, 4, 1], "largest_force_eV_per_angstrom": 0.086, "relaxation_settled": true, "thickest_mixed_layer_angstrom": 1.4, "contact_atoms": 56, "contact_atoms_over_3.6_angstrom_from_the_semiconductors": 36, "structure_from_the_learned_potential": {"lattice_angstrom": [[6.152, 5.327, 0.0], [-7.689, 2.664, 0.0], [-0.781, -1.342, 37.268]], "species": ["Cu", "Cu", "Cu", "Cu", "Al", "Al", "Al", "Al", "Cu", "Cu", "Cu", "Cu", "Ti", "Ti", "Ti", "Si", "Si", "Si", "Si", "Si", "Si", "Si", "C", "C", "C", "C", "C", "C", "C", "Si", "Si", "Si", "Si", "Si", "Si", "Si", "C", "C", "C", "C", "C", "C", "C", "Si", "Si", "Si", "Si", "Si", "Si", "Si", "C", "C", "C", "C", "C", "C", "C", "Si", "Si", "Si", "Si", "Si", "Si", "Si", "C", "C", "C", "C", "C", "C", "C", "Si", "Si", "Si", "Si", "Si", "Si", "Si", "C", "C", "C", "C", "C", "C", "C", "Si", "Si", "Si", "Si", "Si", "Si", "Si", "C", "C", "C", "C", "C", "C", "C", "Si", "Si", "Si", "Si", "Si", "Si", "Si", "C", "C", "C", "C", "C", "C", "C", "Si", "Si", "Si", "Si", "Si", "Si", "Si", "C", "C", "C", "C", "C", "C", "C", "Si", "Si", "Si", "Si", "Si", "Si", "Si", "C", "C", "C", "C", "C", "C", "C", "Ti", "Si", "Si", "Si", "Cu", "Si", "Si", "Si", "Cu", "Cu", "Cu", "Ti", "Ti", "Ti", "Ti", "Cu", "Cu", "Cu", "Cu", "Al", "Al", "Al", "Al", "Cu", "Cu", "Cu", "Cu", "Ti", "Ti", "Ti", "Ti", "Cu", "Cu", "Cu", "Cu", "Al", "Al", "Al", "Al", "Cu", "Cu", "Cu", "Cu", "Ti", "Ti", "Ti", "Ti"], "cartesian_positions_angstrom": [[-0.724, 0.499, -14.888], [-4.674, 1.786, -14.862], [2.339, 3.052, -14.867], [-1.526, 4.446, -14.619], [3.087, 5.332, -14.236], [-3.99, 3.917, -13.792], [0.159, 2.573, -13.784], [-0.76, 6.844, -13.782], [-2.577, 5.594, -12.699], [-2.006, 2.966, -12.702], [-0.018, 4.772, -12.695], [-6.147, 3.549, -12.33], [1.781, 6.536, -12.346], [-1.372, 0.532, -12.346], [2.688, 3.6, -12.346], [-1.583, 2.682, -10.438], [-3.037, 5.36, -10.438], [0.01, 5.283, -10.434], [3.078, 5.331, -10.37], [-4.64, 2.774, -10.37], [-7.581, 2.636, -10.368], [1.46, 2.59, -10.367], [3.044, 3.532, -9.827], [1.537, 6.258, -9.827], [-1.501, 0.874, -9.827], [-3.08, 3.598, -9.748], [-0.035, 3.528, -9.749], [-1.496, 6.2, -9.748], [-6.151, 3.555, -9.624], [3.066, 3.545, -7.903], [1.535, 6.232, -7.904], [-1.523, 0.886, -7.903], [-3.073, 3.568, -7.869], [-0.012, 3.549, -7.869], [-1.526, 6.209, -7.869], [-6.151, 3.554, -7.79], [1.537, 4.448, -7.282], [-3.07, 1.776, -7.282], [4.61, 4.438, -7.282], [-1.538, 4.442, -7.241], [-0.012, 1.779, -7.234], [-4.606, 4.453, -7.234], [0.006, 7.094, -7.234], [-0.008, 1.779, -5.344], [1.54, 4.444, -5.366], [-4.609, 4.448, -5.344], [4.61, 4.442, -5.366], [-3.075, 1.775, -5.366], [-1.538, 4.442, -5.351], [0.003, 7.099, -5.344], [-6.152, 3.554, -4.722], [3.075, 3.559, -4.725], [-3.075, 3.549, -4.723], [-1.542, 6.218, -4.723], [-1.543, 0.887, -4.725], [0.003, 3.557, -4.723], [1.542, 6.214, -4.725], [-6.152, 3.552, -2.832], [3.076, 3.552, -2.832], [-3.076, 3.552, -2.832], [-1.538, 6.215, -2.832], [-1.538, 0.888, -2.832], [0.0, 3.552, -2.832], [1.538, 6.215, -2.832], [-4.614, 2.664, -2.209], [-3.076, 5.327, -2.209], [-1.538, 2.664, -2.209], [0.0, 5.327, -2.209], [0.0, 0.0, -2.209], [1.538, 2.664, -2.209], [3.076, 5.327, -2.209], [-4.614, 2.664, -0.315], [-3.076, 5.327, -0.315], [-1.538, 2.664, -0.315], [0.0, 5.327, -0.315], [0.0, 0.0, -0.315], [1.538, 2.664, -0.315], [3.076, 5.327, -0.315], [-6.152, 3.552, 0.315], [3.076, 3.552, 0.315], [-3.076, 3.552, 0.315], [-1.538, 6.215, 0.315], [-1.538, 0.888, 0.315], [0.0, 3.552, 0.315], [1.538, 6.215, 0.315], [-6.152, 3.552, 2.203], [3.076, 3.552, 2.203], [-3.076, 3.552, 2.203], [-1.538, 6.215, 2.203], [-1.538, 0.888, 2.203], [0.0, 3.552, 2.203], [1.538, 6.215, 2.203], [0.0, 1.776, 2.826], [1.538, 4.44, 2.826], [-4.614, 4.44, 2.826], [4.614, 4.44, 2.826], [-3.076, 1.776, 2.826], [-1.538, 4.44, 2.826], [0.0, 7.103, 2.826], [-0.002, 1.779, 4.723], [1.535, 4.436, 4.723], [-4.61, 4.441, 4.722], [4.614, 4.439, 4.723], [-3.076, 1.771, 4.722], [-1.534, 4.439, 4.723], [-0.003, 7.105, 4.722], [-6.152, 3.556, 5.349], [3.076, 3.553, 5.356], [-3.071, 3.547, 5.349], [-1.54, 6.214, 5.357], [-1.537, 0.885, 5.357], [-0.001, 3.55, 5.362], [1.533, 6.211, 5.348], [1.516, 6.208, 7.232], [-3.06, 3.532, 7.233], [-6.144, 3.57, 7.233], [-1.536, 6.209, 7.247], [-1.535, 0.889, 7.247], [3.07, 3.548, 7.246], [0.0, 3.55, 7.264], [-4.613, 2.66, 7.826], [-3.081, 5.311, 7.861], [-7.675, 2.664, 7.863], [3.066, 5.335, 7.862], [-0.017, 5.328, 7.884], [-1.53, 2.644, 7.884], [1.547, 2.675, 7.884], [-4.613, 2.66, 9.689], [3.015, 5.366, 9.751], [-3.083, 5.25, 9.75], [-7.621, 2.691, 9.753], [-1.476, 2.615, 9.812], [-0.071, 5.293, 9.813], [1.548, 2.736, 9.814], [-3.054, 3.459, 10.362], [-6.084, 3.612, 10.363], [1.449, 6.238, 10.364], [-1.512, 0.829, 10.406], [-1.6, 6.216, 10.404], [3.111, 3.598, 10.404], [0.0, 3.547, 10.404], [4.613, 4.438, 11.65], [-3.246, 3.098, 12.222], [1.231, 6.587, 12.221], [-5.67, 3.632, 12.222], [0.002, 3.552, 12.415], [-0.8, 1.267, 13.057], [2.372, 4.009, 13.067], [-1.588, 5.376, 13.067], [-3.935, 4.805, 13.596], [-0.66, 7.508, 13.577], [3.047, 6.326, 13.6], [1.246, 2.075, 14.435], [-1.898, 3.198, 14.434], [0.643, 5.376, 14.441], [4.62, 4.44, 14.505], [-4.607, 2.662, 15.15], [2.372, 3.994, 15.653], [-0.799, 1.277, 15.682], [-1.574, 5.371, 15.682], [-0.681, 7.567, 16.237], [-3.872, 4.799, 16.265], [3.012, 6.269, 16.267], [0.003, 3.55, 16.45], [4.635, 4.44, 17.067], [0.747, 5.781, 17.168], [1.529, 1.758, 17.164], [-2.306, 3.101, 17.134], [2.338, 3.999, 18.106], [-1.574, 5.308, 18.154], [-0.808, 1.326, 18.154], [-4.582, 2.666, 18.058], [-0.74, 7.548, 18.964], [3.052, 6.227, 19.133], [-3.864, 4.856, 19.128], [0.004, 3.549, 19.11], [4.63, 4.435, 19.814], [0.752, 5.779, 19.844], [1.521, 1.757, 19.842], [-2.308, 3.104, 19.952], [2.307, 3.991, 20.599], [-1.527, 5.324, 20.771], [-0.784, 1.307, 20.769], [-4.631, 2.672, 20.714], [-0.031, 3.513, 21.774], [-3.809, 4.861, 21.772], [3.05, 6.257, 21.776], [-0.768, 7.543, 21.618]]}, "structure_relaxed_in_r2scan": {"lattice_angstrom": [[6.152, 5.327, 0.0], [-7.689, 2.664, 0.0], [-0.765, -1.338, 37.275]], "species": ["Cu", "Cu", "Cu", "Cu", "Al", "Al", "Al", "Al", "Cu", "Cu", "Cu", "Cu", "Ti", "Ti", "Ti", "Si", "Si", "Si", "Si", "Si", "Si", "Si", "C", "C", "C", "C", "C", "C", "C", "Si", "Si", "Si", "Si", "Si", "Si", "Si", "C", "C", "C", "C", "C", "C", "C", "Si", "Si", "Si", "Si", "Si", "Si", "Si", "C", "C", "C", "C", "C", "C", "C", "Si", "Si", "Si", "Si", "Si", "Si", "Si", "C", "C", "C", "C", "C", "C", "C", "Si", "Si", "Si", "Si", "Si", "Si", "Si", "C", "C", "C", "C", "C", "C", "C", "Si", "Si", "Si", "Si", "Si", "Si", "Si", "C", "C", "C", "C", "C", "C", "C", "Si", "Si", "Si", "Si", "Si", "Si", "Si", "C", "C", "C", "C", "C", "C", "C", "Si", "Si", "Si", "Si", "Si", "Si", "Si", "C", "C", "C", "C", "C", "C", "C", "Si", "Si", "Si", "Si", "Si", "Si", "Si", "C", "C", "C", "C", "C", "C", "C", "Ti", "Si", "Si", "Si", "Cu", "Si", "Si", "Si", "Cu", "Cu", "Cu", "Ti", "Ti", "Ti", "Ti", "Cu", "Cu", "Cu", "Cu", "Al", "Al", "Al", "Al", "Cu", "Cu", "Cu", "Cu", "Ti", "Ti", "Ti", "Ti", "Cu", "Cu", "Cu", "Cu", "Al", "Al", "Al", "Al", "Cu", "Cu", "Cu", "Cu", "Ti", "Ti", "Ti", "Ti"], "cartesian_positions_angstrom": [[-0.748, 0.479, -14.829], [-4.671, 1.777, -14.834], [2.321, 3.057, -14.826], [-1.538, 4.45, -14.634], [3.067, 5.32, -14.217], [-3.984, 3.925, -13.815], [0.121, 2.585, -13.806], [-0.762, 6.818, -13.792], [-2.565, 5.598, -12.689], [-2.025, 2.987, -12.684], [-0.006, 4.758, -12.7], [-6.155, 3.563, -12.409], [1.727, 6.48, -12.284], [-1.411, 0.619, -12.291], [2.77, 3.568, -12.285], [-1.586, 2.686, -10.435], [-3.032, 5.356, -10.436], [0.007, 5.274, -10.444], [3.076, 5.328, -10.362], [-4.635, 2.784, -10.37], [-7.579, 2.624, -10.375], [1.446, 2.588, -10.37], [3.041, 3.529, -9.825], [1.537, 6.258, -9.826], [-1.499, 0.867, -9.825], [-3.084, 3.598, -9.738], [-0.036, 3.522, -9.742], [-1.492, 6.199, -9.745], [-6.153, 3.552, -9.63], [3.063, 3.542, -7.902], [1.538, 6.233, -7.902], [-1.522, 0.881, -7.902], [-3.075, 3.568, -7.865], [-0.013, 3.545, -7.867], [-1.523, 6.208, -7.87], [-6.152, 3.552, -7.793], [1.536, 4.448, -7.278], [-3.067, 1.775, -7.278], [4.609, 4.434, -7.279], [-1.537, 4.44, -7.232], [-0.011, 1.774, -7.228], [-4.61, 4.45, -7.228], [0.008, 7.095, -7.229], [-0.008, 1.777, -5.342], [1.54, 4.443, -5.366], [-4.61, 4.447, -5.342], [4.611, 4.44, -5.366], [-3.074, 1.773, -5.366], [-1.538, 4.44, -5.347], [0.004, 7.096, -5.343], [-6.152, 3.552, -4.721], [3.075, 3.557, -4.724], [-3.075, 3.548, -4.722], [-1.542, 6.217, -4.722], [-1.542, 0.885, -4.724], [0.003, 3.555, -4.722], [1.542, 6.214, -4.724], [-6.152, 3.552, -2.832], [3.076, 3.552, -2.832], [-3.076, 3.552, -2.832], [-1.538, 6.215, -2.832], [-1.538, 0.888, -2.832], [0.0, 3.552, -2.832], [1.538, 6.215, -2.832], [-4.614, 2.664, -2.209], [-3.076, 5.327, -2.209], [-1.538, 2.664, -2.209], [0.0, 5.327, -2.209], [0.0, 0.0, -2.209], [1.538, 2.664, -2.209], [3.076, 5.327, -2.209], [-4.614, 2.664, -0.315], [-3.076, 5.327, -0.315], [-1.538, 2.664, -0.315], [0.0, 5.327, -0.315], [0.0, 0.0, -0.315], [1.538, 2.664, -0.315], [3.076, 5.327, -0.315], [-6.152, 3.552, 0.315], [3.076, 3.552, 0.315], [-3.076, 3.552, 0.315], [-1.538, 6.215, 0.315], [-1.538, 0.888, 0.315], [0.0, 3.552, 0.315], [1.538, 6.215, 0.315], [-6.152, 3.552, 2.203], [3.076, 3.552, 2.203], [-3.076, 3.552, 2.203], [-1.538, 6.215, 2.203], [-1.538, 0.888, 2.203], [0.0, 3.552, 2.203], [1.538, 6.215, 2.203], [0.0, 1.776, 2.826], [1.538, 4.44, 2.826], [-4.614, 4.44, 2.826], [4.614, 4.44, 2.826], [-3.076, 1.776, 2.826], [-1.538, 4.44, 2.826], [0.0, 7.103, 2.826], [-0.003, 1.779, 4.722], [1.536, 4.436, 4.722], [-4.612, 4.442, 4.721], [4.613, 4.439, 4.722], [-3.076, 1.773, 4.722], [-1.535, 4.44, 4.722], [-0.004, 7.104, 4.721], [-6.154, 3.556, 5.347], [3.077, 3.553, 5.354], [-3.072, 3.551, 5.347], [-1.541, 6.216, 5.354], [-1.538, 0.885, 5.354], [-0.0, 3.552, 5.358], [1.534, 6.212, 5.347], [1.517, 6.21, 7.231], [-3.063, 3.537, 7.232], [-6.146, 3.571, 7.231], [-1.534, 6.211, 7.246], [-1.539, 0.893, 7.246], [3.069, 3.549, 7.246], [-0.001, 3.551, 7.258], [-4.615, 2.663, 7.825], [-3.08, 5.315, 7.861], [-7.678, 2.668, 7.857], [3.064, 5.334, 7.858], [-0.015, 5.329, 7.876], [-1.535, 2.65, 7.876], [1.546, 2.674, 7.878], [-4.615, 2.662, 9.689], [3.02, 5.366, 9.748], [-3.083, 5.259, 9.752], [-7.629, 2.695, 9.747], [-1.482, 2.632, 9.8], [-0.056, 5.292, 9.799], [1.534, 2.729, 9.801], [-3.059, 3.471, 10.373], [-6.093, 3.607, 10.374], [1.458, 6.237, 10.368], [-1.521, 0.841, 10.39], [-1.588, 6.223, 10.397], [3.104, 3.593, 10.405], [-0.002, 3.551, 10.386], [4.623, 4.445, 11.619], [-3.252, 3.093, 12.22], [1.241, 6.575, 12.218], [-5.676, 3.638, 12.224], [0.009, 3.545, 12.424], [-0.77, 1.27, 13.063], [2.362, 4.008, 13.036], [-1.585, 5.362, 13.068], [-3.948, 4.771, 13.607], [-0.614, 7.495, 13.597], [3.045, 6.363, 13.596], [1.261, 2.065, 14.451], [-1.894, 3.196, 14.438], [0.647, 5.372, 14.435], [4.616, 4.439, 14.426], [-4.585, 2.668, 15.188], [2.393, 4.0, 15.602], [-0.794, 1.251, 15.641], [-1.578, 5.395, 15.642], [-0.664, 7.57, 16.267], [-3.88, 4.812, 16.279], [3.012, 6.257, 16.275], [0.019, 3.548, 16.438], [4.646, 4.442, 16.991], [0.739, 5.774, 17.179], [1.522, 1.754, 17.198], [-2.304, 3.104, 17.051], [2.364, 4.01, 18.097], [-1.596, 5.293, 18.136], [-0.843, 1.335, 18.138], [-4.539, 2.663, 18.087], [-0.743, 7.554, 18.969], [3.052, 6.209, 19.193], [-3.874, 4.863, 19.162], [0.029, 3.556, 19.099], [4.64, 4.431, 19.841], [0.741, 5.782, 19.858], [1.509, 1.753, 19.857], [-2.302, 3.105, 19.943], [2.294, 3.991, 20.597], [-1.528, 5.317, 20.77], [-0.793, 1.306, 20.764], [-4.635, 2.675, 20.721], [-0.035, 3.522, 21.764], [-3.82, 4.861, 21.778], [3.064, 6.244, 21.797], [-0.78, 7.54, 21.669]]}}], "notes_on_the_results": {"notes": ["the search could add or remove atoms at the chemical potentials given, as if from a reservoir, and the interface energy includes what that gained; had the two crystals been their only source, with pure elements left over, the same cells would give 2.48 J/m², or less if those elements reacted in turn"]}, "run_times": ["structure search with the learned potential PET-MAD (188 atoms): 544 s on 16 vCPUs (Intel Xeon).", "r²SCAN relaxation in our DFT code (188 atoms): 148 s on 16 vCPUs (AMD EPYC).", "r²SCAN single point in our DFT code (188 atoms): 854 s on 16 vCPUs (AMD EPYC)."]}